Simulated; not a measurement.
{"formula": "Ni3P", "space_group": "I-4", "property": "relaxed structure and ground state", "method": {"name": "revPBE+D3", "program": "dft", "in_general": "The crystal is relaxed with density functional theory in a plane-wave PAW code, using revPBE+D3, with spin. That is revPBE, a GGA functional, with the D3(BJ) correction for dispersion forces. DFT starts from a learned potential's guess (PET-MAD or PET-OMat) where that lies near the starting structure, and from the starting structure too where the guess goes far. A few collinear magnetic orders are tried wherever a moment survives, and the relaxation keeps the starting symmetry unless such an order lowers it. All this is at 0 K, for perfectly ordered crystals, without zero-point energy, spin–orbit coupling or a Hubbard U."}, "values": {"volume_Å3_per_atom": 10.41, "density_g_per_cm3": 8.26, "formation_energy_eV_per_atom": -0.557, "band_gap_eV": 0.0, "magnetic_order": "none"}, "structure": {"cell": {"a": 8.794, "c": 4.307}, "sites": [["Ni", "8g", 0.0324, 0.1348, 0.2267], ["Ni", "8g", 0.0771, 0.6119, 0.0099], ["Ni", "8g", 0.1696, 0.7202, 0.4943], ["P", "8g", 0.0476, 0.2142, 0.73]], "relaxed_in": "revPBE+D3", "starting_structure": "a measured one from the Crystallography Open Database", "before_relaxation": {"space_group": "I-4", "cell": {"a": 8.95, "c": 4.385}, "sites": [["Ni", "8g", 0.031, 0.1349, 0.222], ["Ni", "8g", 0.0783, 0.6132, 0.002], ["Ni", "8g", 0.1677, 0.7201, 0.5], ["P", "8g", 0.0458, 0.2131, 0.73]]}}, "measured": ["Measured at an unlisted temperature: a = 8.950 Å and c = 4.385 Å (Skála and Drábek, Mineralogical Magazine, 2003; COD 9011823). The relaxed volume is 5.2% smaller. In the measured cell, the relaxed fractional coordinates put every atom within 0.04 Å of its measured place."], "notes_on_the_results": {"notes": ["Relaxed Ni₃P: space group I-4, 16 atoms in the primitive cell, 10.41 Å³ per atom, 8.26 g/cm³", "Neighbours: Ni1 has 4 P at 2.25 to 2.31 Å and 7 Ni at 2.44 to 2.61 Å. Ni2 has 2 P at 2.18 and 2.23 Å and 12 Ni at 2.39 to 2.86 Å. Ni3 has 3 P (1 at 2.18, 1 at 2.24 and 1 at 2.29 Å) and 10 Ni at 2.43 to 2.78 Å. P has 9 Ni at 2.18 to 2.31 Å.", "Formation energy: −0.557 eV per atom, from ferromagnetic fcc Ni (space group Fm-3m) and black P (space group Cmce; measured enthalpies usually start from red P or else from white P, which lies higher).", "Magnetism: no moments. No lower state came from starting with parallel or opposed spins.", "Band gap (revPBE+D3): none, so it is a metal. The density of states at the Fermi level, averaged over about 0.1 eV, is 0.54 per eV per atom."]}, "run_times": {"this_calculation": ["revPBE+D3 single point, 8 runs (16 atoms): from 26 s (180 k-points, light settings) to 5.2 min (180 k-points, spin-polarised, light settings) on 4 vCPUs (Intel Xeon), summing to 15 min.", "revPBE+D3 single point, 4 runs (spin-polarised, light settings): from 52 s (32 atoms, 90 k-points) to 4.6 min (32 atoms, 96 k-points) on 16 vCPUs, summing to 11 min.", "revPBE+D3 relaxation (16 atoms, 320 k-points, 6 steps): 36 s on 16 vCPUs (AMD EPYC).", "revPBE+D3 single point with band energies (16 atoms, 320 k-points, bands at 193 k-points): 23 s on 16 vCPUs (AMD EPYC).", "s-dftd3, D3 dispersion energies at several volumes (16 atoms): 1 s on 4 vCPUs (Intel Xeon).", "Together these used 4.3 vCPU-hours."]}}